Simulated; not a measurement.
{"material": "amorphous Si₇₅B₂₅ oxynitride with 51% N", "nominal_atomic_percent": {"B": 10.02, "N": 30.55, "O": 29.35, "Si": 30.07}, "how_its_cells_were_made": "The learned potential PET-MAD-S 1.6 cooled 6 melts of about 99 atoms (starting temperature 3700 to 4400 K) at 100 to 120 K/ps, with its pressure corrected to DFT's, to 45% of their starting temperature, and then to 300 K in a few ps. VASP, in r²SCAN+rVV10 without spin, then relaxed each glass's atoms and volume at 0 K. Springs kept the hot anions from pairing. So fast a quench leaves more disorder than a real glass has, and the composition may really crystallise or unmix.", "caution": "Some of these results are doubtful; see the notes after them.", "cell": "Number 3 of 6. One cell's values scatter about the glass's.", "atoms_in_the_cell": {"B": 10, "N": 30, "O": 28, "Si": 29}, "structure": {"method": "A learned potential's quench, last relaxed in r²SCAN+rVV10 by our DFT code.", "cubic_cell_side_angstrom": 10.491, "positions_angstrom": {"B": [[3.87, 8.12, 6.73], [10.23, 1.65, 8.62], [2.75, 6.57, 10.24], [8.2, 1.11, 6.0], [2.71, 10.11, 3.3], [9.56, 8.54, 0.03], [0.23, 10.44, 9.42], [8.21, 1.88, 1.03], [3.78, 9.38, 5.29], [8.22, 10.43, 7.92]], "N": [[7.43, 6.3, 2.57], [6.5, 7.36, 9.58], [2.61, 2.57, 4.6], [9.17, 2.87, 0.42], [2.73, 8.49, 5.84], [6.87, 3.96, 6.77], [1.01, 1.24, 9.27], [1.83, 9.79, 2.41], [8.42, 6.46, 7.56], [7.69, 4.63, 9.34], [4.93, 8.91, 6.1], [4.1, 7.11, 7.71], [7.81, 2.13, 5.02], [4.04, 6.27, 10.45], [6.71, 8.88, 1.54], [8.61, 3.77, 2.82], [0.12, 8.67, 4.32], [5.58, 4.29, 1.66], [0.0, 8.64, 6.98], [9.08, 4.79, 5.4], [1.51, 6.88, 10.14], [8.04, 8.31, 5.59], [7.51, 0.8, 7.15], [9.67, 0.32, 8.37], [0.98, 4.76, 3.86], [3.81, 4.76, 5.86], [3.63, 10.44, 4.29], [9.29, 7.09, 10.14], [9.45, 0.29, 5.65], [5.26, 5.09, 8.38]], "O": [[9.75, 8.71, 1.69], [4.8, 6.89, 2.3], [2.84, 2.64, 7.46], [2.88, 5.07, 1.97], [6.88, 2.05, 1.17], [3.72, 0.61, 8.68], [1.12, 4.05, 6.35], [0.23, 9.31, 10.09], [10.39, 4.77, 9.38], [9.55, 2.74, 8.26], [4.74, 1.96, 2.86], [10.36, 2.53, 4.55], [1.32, 7.18, 2.51], [8.26, 9.84, 3.42], [8.76, 0.72, 1.44], [8.37, 9.36, 10.44], [8.04, 9.06, 8.09], [5.93, 10.23, 9.73], [0.78, 2.78, 2.21], [6.0, 8.27, 3.94], [6.23, 6.42, 6.02], [0.2, 5.15, 1.34], [4.49, 1.86, 0.34], [6.43, 4.15, 4.19], [5.1, 2.07, 5.46], [5.92, 2.37, 8.83], [0.82, 6.52, 5.87], [1.56, 0.42, 6.91]], "Si": [[8.91, 3.26, 4.44], [6.73, 8.93, 10.32], [6.4, 3.87, 8.42], [1.45, 5.6, 2.5], [6.42, 3.02, 5.39], [9.15, 3.75, 9.47], [7.05, 4.72, 2.75], [0.65, 8.64, 2.69], [2.68, 3.59, 6.12], [4.7, 5.66, 6.85], [6.31, 7.52, 2.54], [0.13, 6.06, 10.3], [7.94, 6.39, 9.24], [5.06, 1.13, 9.47], [9.92, 3.6, 1.74], [1.04, 8.08, 5.7], [0.31, 5.09, 5.41], [2.34, 1.27, 8.12], [8.84, 8.05, 7.08], [7.77, 5.38, 6.36], [4.4, 5.55, 1.53], [0.03, 10.35, 6.85], [9.08, 9.4, 4.71], [5.38, 2.58, 1.5], [8.27, 9.68, 1.82], [6.34, 8.08, 5.46], [1.2, 3.03, 3.78], [4.04, 1.68, 4.29], [5.02, 6.6, 9.09]]}}, "density": {"method": "The volume that VASP's r²SCAN+rVV10 gave after the learned potential's quench.", "known_error": "It was 4% from the measured density (root mean square) in 45 oxide glasses and dense films.", "g_per_cm3": 2.58}, "thermal_conductivity": {"method": "Calculated by the harmonic theory of Allen and Feldman, in r²SCAN+rVV10 without spin, by our plane-wave PAW DFT code. That relaxed the cell's atoms again at its volume, to 0.003 eV/Å, and found its force constants by perturbation theory, at 500 eV and Γ. They were interpolated to 4×4×4 wavevectors, with the long-ranged forces of the Born charges. A mode's diffusivity sums its couplings to the others by the heat flux, and we gave that sum's delta function a Gaussian's standard deviation of 1.9 meV, which is four spacings of the lower half of the modes. The modes have Bose–Einstein statistics, and the structure is frozen at every temperature. Anharmonicity, the long free paths of sound waves, any electrons' heat and a film's interfaces are left out.", "known_error": "It usually reads low, and it failed its check on films. For about 55 bulk oxide glasses at room temperature, it gave a median 0.8 of the measured value, and 0.65 to 1.1 for eight in ten. About a quarter of those were measured as diffusivities, which we multiplied by our own heat capacities. For 19 oxide and nitride films the median was 0.8 too, but that range was 0.5 to 1.6, and it predicted the changes between one laboratory's films no better than assuming none. In–Zn and In–Ga–Zn oxides read 0.45 to 0.75, and no oxide of Hf or Zr could be checked. Other temperatures are nearly unchecked, and the cold values can be much lower still, as Si₃N₄'s was at 100 K.", "cautions": ["Some of these results are doubtful; see the notes after them."], "at_300_k_w_per_m_k": 1.05, "along_x_y_and_z_at_300_k_w_per_m_k": [1.08, 1.1, 0.963], "by_temperature_w_per_m_k": {"100 K": 0.41, "150 K": 0.641, "200 K": 0.816, "250 K": 0.948, "300 K": 1.05, "400 K": 1.19, "500 K": 1.27, "600 K": 1.33}, "notes_on_the_results": {"cautions": ["In this cell, halving or doubling the Gaussian changes the value at 100 K by 10%."]}}, "dielectric_response": {"method": "Perturbation theory in r²SCAN+rVV10 by our DFT code, on a shifted 2×2×2 mesh, with the ions' part from the harmonic modes at Γ. One soft mode can dominate that part in a cell.", "known_error": "These weren't themselves checked against measurements. In 356 oxide cells both constants were a median 2% above those of a method in VASP, whose static constant erred by about 25% against measured oxides. That one was 1.6 to 1.8 times too high for five of nine films with much La or Zr, and only 0.4 to 0.6 of the four highest measured constants, those of Nb₂O₅, SrTa₂O₆, LaLuO₃ and a bismuth borate.", "electronic_dielectric_constant": 3.05, "static_dielectric_constant": 5.91, "mean_born_charges_e": {"B": 2.01, "N": -2.1, "O": -1.86, "Si": 3.28}}, "notes_on_the_results": {"caution": ["In this cell, as last relaxed in r²SCAN+rVV10 by our DFT code, boron has only two neighbours within 2 Å at 2 of 10 sites. The learned potential's fast quench often leaves such atoms, which a real glass needn't have. In r²SCAN+rVV10, cells with them typically have a harmonic mode at 1,800 to 2,100 cm⁻¹, which cells without them lack."]}, "run_times": ["r²SCAN+rVV10 relaxation, perturbation theory with a field and Allen–Feldman sums in our DFT code (97 atoms): 334 s on 16 vCPUs (AMD EPYC)."]}